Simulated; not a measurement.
{"formula": "Lu5NiPb3", "space_group": "P6_3/mcm", "property": "relaxed structure and formation energy", "method": {"name": "r²SCAN", "program": "our DFT code", "known_error": "On alloys and other crystals with few anions or none in our tests, it missed measured formation enthalpies by 0.05 eV per atom and volumes by 1.5% on average. Its competing phases and elements may have used any of our builds. Put on one zero, their energies agreed within 0.13 meV per atom in nine of ten, but about one magnetic run in fifty ended in another state."}, "notes": ["A learned potential took the relaxation's first steps, and DFT finished it. No distortion of lower symmetry was looked for, except any that an order of spins or orbitals brings, so the crystal may be unstable against one.", "The values with spin–orbit coupling rest on a further run, with no atom moved. All the others leave it out. In our tests on six compounds, our DFT code and VASP differed by 0.01 eV per atom on average in the coupling's effect on the formation energy.", "The hull is built from a list of measured and predicted phases of these elements, in the same method. Most of those were relaxed by a learned potential and then loosely by DFT, which in a few left the potential's cell as it was.", "In our tests the cohesive energies of 22 transition metals missed by 0.4 eV per atom on average, and a compound carries its elements' errors in proportion.", "Without spin–orbit coupling, which lowers free atoms of Tl, Pb, Bi and Po, the cohesive energy is too high.", "The states at the Fermi level are averaged over about 0.1 eV.", "A label such as Lu1 counts that element's sites, in the structure's order.", "The formation energy is relative to hcp Lu (ferromagnetic in r²SCAN, unlike the real metal; the moments lower that metal by about 25 meV per Lu atom), ferromagnetic fcc Ni and fcc Pb.", "Our list of phases has no other structure of this formula, so none was compared."], "structure": {"cell": {"a": 8.919, "c": 6.533}, "sites": [["Lu", "4d", "1/3", "2/3", 0], ["Lu", "6g", 0.2364, 0, 0.25], ["Ni", "2b", 0, 0, 0], ["Pb", "6g", 0.6001, 0, 0.25]], "relaxed_in": "r²SCAN", "before_relaxation": {"source": "a calculated one from the Materials Project", "space_group": "P6_3/mcm", "cell": {"a": 8.897, "c": 6.541}, "sites": [["Lu", "4d", "1/3", "2/3", 0], ["Lu", "6g", 0.2355, 0, 0.25], ["Ni", "2b", 0, 0, 0], ["Pb", "6g", 0.5998, 0, 0.25]]}}, "values": {"formation_energy_eV_per_atom": -0.554, "energy_above_hull_meV_per_atom": 12, "cohesive_energy_eV_per_atom": 4.42, "band_gap_eV": 0.0, "states_at_fermi_level_per_eV_per_atom": 0.65, "unenhanced_sommerfeld_coefficient_mJ_per_K2_per_mol_of_atoms": 1.54, "density_g_per_cm3": 11.48, "volume_Å3_per_atom": 25.0, "magnetic_order": "none", "formation_energy_with_spin_orbit_eV_per_atom": -0.572, "band_gap_with_spin_orbit_eV": 0.0, "states_at_fermi_level_with_spin_orbit_per_eV_per_atom": 0.65, "dimensions_of_bonding": 3, "is_polar": false, "nearest_neighbours_Å": {"Lu–Ni": 2.67, "Lu–Pb": 3.11}, "neighbours": {"Lu1": "6 Pb at 3.18 Å and 8 Lu (2 at 3.27 and 6 at 3.85 Å)", "Lu2": "2 Ni at 2.67 Å (76° apart), 5 Pb (2 at 3.11, 1 at 3.24 and 2 at 3.58 Å) and 10 Lu (2 at 3.65, 4 at 3.85 and 4 at 3.89 Å)", "Ni": "6 Lu at 2.67 Å [octahedron, angles 86 to 94°]", "Pb": "9 Lu at 3.11 to 3.58 Å and 2 Pb at 3.72 Å"}, "shortest_distances_of_other_pairs_Å": {"Ni–Ni": 3.27, "Ni–Pb": 3.92}, "lowest_mixture_of_other_formulas": [{"formula": "Lu5Pb3", "space_group": "P6_3/mcm", "share_of_atoms": 0.593, "formation_energy_eV_per_atom": -0.584, "structure_is_from": "the Materials Project"}, {"formula": "Lu2Ni2Pb", "space_group": "Cmmm", "share_of_atoms": 0.278, "formation_energy_eV_per_atom": -0.518, "structure_is_by_analogy": true}, {"formula": "Lu4Pb3", "space_group": "I-43d", "share_of_atoms": 0.13, "formation_energy_eV_per_atom": -0.585, "structure_is_by_analogy": true}], "energy_above_that_mixture_meV_per_atom": 12}, "notes_on_the_results": {"notes": ["The relaxed crystal is itself among the listed phases, one from the Materials Project, and the Materials Project or the COD lists a sample in its space group.", "No lower state came from starting with parallel or opposed spins."]}, "run_times": {"relaxation_and_ground_state": ["Our DFT code, r²SCAN single point, 7 runs (18 atoms): from 20 s (96 k-points, light settings) to 65 s (96 k-points, spin-polarised, light settings) on 4 vCPUs (AMD EPYC), summing to 5.5 min.", "Our DFT code, r²SCAN single point, 4 runs: from 14 s (18 atoms, 96 k-points, spin-polarised, light settings) to 71 s (36 atoms, 48 k-points, spin-polarised, light settings) on 16 vCPUs (AMD EPYC), summing to 2.7 min.", "Our DFT code, r²SCAN relaxation (18 atoms, 150 k-points, 5 steps): 28 s on 16 vCPUs (AMD EPYC).", "Our DFT code, r²SCAN single point with band energies (18 atoms, 150 k-points, bands at 68 k-points): 22 s on 16 vCPUs (AMD EPYC).", "Our DFT code, r²SCAN single point with density of states (18 atoms, 80 k-points, 640-point k-mesh for the density of states): 16 s on 16 vCPUs (AMD EPYC).", "Our DFT code, r²SCAN+SOC single point with density of states (18 atoms, 80 k-points, 640-point k-mesh for the density of states): 66 s on 16 vCPUs (AMD EPYC).", "Together these used 1.7 vCPU-hours."]}}